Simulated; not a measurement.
{"formula": "CaGe(PO4)2", "space_group": "C2/m", "property": "band gap under pressure", "method": {"name": "r²SCAN, from cells of slightly less and more volume with the shape and atoms relaxed, at 0 K", "program": "dft", "known_error": "In our tests of r²SCAN on nine mostly stiff crystals without moments, the gap's dE/d ln V was on average 1.0 eV from the measured one and its dE/dP 7 meV per GPa, though a soft crystal's error per GPa can be many times that."}, "notes": ["The remaining notes are on the crystal's structure and ground state.", "A measured crystal that otherwise matches it is reported with a distortion to a lower symmetry, which the calculated one lacks.", "The gap in r²SCAN is typically 20 to 30% too narrow, by our tests."], "structure": {"cell": {"a": 7.742, "b": 5.112, "c": 6.992, "beta": 92.7}, "sites": [["Ca", "2a", 0, 0, 0], ["Ge", "2c", 0, 0, 0.5], ["P", "4i", 0.3635, 0, 0.7167], ["O", "4i", 0.2338, 0, 0.5452], ["O", "4i", 0.2937, 0, 0.913], ["O", "8j", 0.0208, 0.2514, 0.3021]], "relaxed_in": "r²SCAN", "starting_structure": "a calculated one from the Open Quantum Materials Database"}, "values": {"gap_slope_with_pressure_meV_per_GPa": 75.7, "gap_slope_with_log_volume_eV": -6.14, "least_direct_gap_slope_with_log_volume_eV": -4.01, "hydrostatic_bulk_modulus_GPa": 81.1}, "ground_state": {"method": "r²SCAN", "program": "dft", "energy_above_hull_meV_per_atom": 0, "band_gap_eV": 5.08, "magnetic_order": "none"}, "notes_on_the_results": {"notes": ["With 2% less and more volume (steps of 0.02 in ln V), and the shape and atoms relaxed, the pressure changes by +1.70 and −1.54 GPa, which is a bulk modulus of 81.1 GPa. Each 1% of volume changes a by 0.43%, b by 0.10% and c by 0.46%, and the angles too.", "The r²SCAN gap changes by +125 meV when squeezed and by −121 meV when stretched, so dE/d ln V is −6.14 eV and dE/dP is 75.7 meV per GPa.", "The least direct gap changes by +82 meV when squeezed and by −78 meV when stretched, so its dE/d ln V is −4.01 eV and its dE/dP is 49.4 meV per GPa."]}, "run_times": {"this_property": ["r²SCAN relaxation in a fixed cell, 7 runs (12 atoms, 288 k-points): from 8 s (2 steps) to 18 s (6 steps) on 16 vCPUs (AMD EPYC), summing to 91 s.", "r²SCAN single point with band energies, 3 runs (12 atoms): from 10 s (60 k-points, bands at 42 k-points) to 13 s (75 k-points, bands at 71 k-points) on 4 vCPUs (AMD EPYC), summing to 36 s.", "Together these used 27 vCPU-minutes."]}}